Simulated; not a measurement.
{"formula": "Ca3C3Se", "space_group": "P1", "property": "electric field gradients and quadrupole couplings", "method": {"name": "r²SCAN", "program": "dft", "known_error": "In our tests on 74 crystals, 83 quadrupole couplings of various elements lay typically 10% from the measured ones, and within 25% four times in five, though small ones can be far off."}, "notes": ["The gradients are for atoms at rest. Vzz is the tensor's principal value of largest size. A coupling is the size of eQVzz/h, for the isotope's tabulated quadrupole moment Q (Stone, IAEA, INDC(NDS)-0833, 2021). A site's number counts its element's sites in the structure's order."], "caution": "The crystal's structure or ground state is in some doubt; see the notes after the results.", "values": {"sites": {"Ca1": {"Vzz_1e21_V_per_m2": -2.81, "asymmetry": 0.72, "Vzz_axis": "at 19° to its shortest bond (to C)", "isotope": "43Ca", "quadrupole_coupling_size_MHz": 2.77, "highest_NQR_line_MHz": 0.561}, "Ca2": {"Vzz_1e21_V_per_m2": 1.69, "asymmetry": 0.56, "Vzz_axis": "at 48° to its shortest bond (to C)", "isotope": "43Ca", "quadrupole_coupling_size_MHz": 1.67, "highest_NQR_line_MHz": 0.345}, "Ca3": {"Vzz_1e21_V_per_m2": 2.09, "asymmetry": 0.48, "Vzz_axis": "towards a neighbouring C", "isotope": "43Ca", "quadrupole_coupling_size_MHz": 2.06, "highest_NQR_line_MHz": 0.43}, "C1": {"Vzz_1e21_V_per_m2": -1.35, "asymmetry": 0.33}, "C2": {"Vzz_1e21_V_per_m2": -4.22, "asymmetry": 0.04}, "C3": {"Vzz_1e21_V_per_m2": -1.77, "asymmetry": 0.2}, "Se": {"Vzz_1e21_V_per_m2": -4.66, "asymmetry": 0.15}}}, "structure": {"cell": {"a": 3.883, "b": 5.517, "c": 6.851, "alpha": 101.23, "beta": 106.39, "gamma": 108.14}, "sites": [["Ca", "1a", 0, 0, 0], ["Ca", "1a", 0.0215, 0.3741, 0.6708], ["Ca", "1a", 0.5132, 0.6645, 0.3814], ["C", "1a", 0.2139, 0.8382, 0.6595], ["C", "1a", 0.2653, 0.0049, 0.5422], ["C", "1a", 0.3083, 0.1619, 0.42], ["Se", "1a", 0.7444, 0.4644, 0.0339]], "relaxed_in": "r²SCAN", "starting_structure": "a calculated one from the Open Quantum Materials Database"}, "ground_state": {"method": "r²SCAN", "program": "dft", "energy_above_hull_meV_per_atom": 104, "magnetic_order": "none"}, "notes_on_the_results": {"notes": ["The remaining notes are on the crystal's structure and ground state.", "Another structure of this formula, one from OQMD in space group P-6m2, lies 10 meV per atom below the crystal.", "At its size, the gap in r²SCAN is typically 20 to 40% too narrow, by our tests, and can be under half the real one."]}, "run_times": {"this_property": ["r²SCAN single point with electric field gradients (7 atoms, 336 k-points): 46 s on 4 vCPUs (Intel Xeon)."]}}